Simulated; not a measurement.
{"step": "CHC* → CH* + C*", "face": "HfN(100)", "about": "Part of a network of reactions for the thermal atomic layer deposition of HfN on itself. The slab was cut from the crystal at rev-vdW-DF2's lattice (a = 4.529 Å), and is 6.9 Å thick, with its lowest 50% of atoms held and Hf and N outermost. In rev-vdW-DF2 it had the lowest surface energy of 6 endings with the film's own formula, of 6 low-index faces that aren't polar, each in its smallest cell. In rev-vdW-DF2's tests of this slab with Cl, CO and an adatom, a finer k-mesh than the energies' moved an energy of adsorption by up to 0.02 eV (1.1%), a wider cell (where the site was the same) by 0.01 eV (0.6%), and more held layers by 0.07 eV (3.0%), where the percentages are of those energies' mean size. Its low work function can bring the program's warning of density in the vacuum, but 7.5 Å more vacuum moved the energies of NH₃, NH₂ and Br by at most 0.001 eV (0.1% of their binding). Vibrations are taken on a rigid slab, so by the reduced mass the stretch of a bond to one of its N, other than H's, can be a quarter or more too low.", "method": "Plane-wave PAW DFT in our DFT code. rev-vdW-DF2 made the structures and vibrations, from starts that learned potentials proposed, and r²SCAN+rVV10, optB88-vdW and RPBE are single points on those structures. optB88-vdW is close kin to rev-vdW-DF2, so their agreement shows little, and RPBE has no dispersion, so it binds large fragments too weakly. A star marks what is adsorbed. Each fragment is alone in its cell on a clean face, where a film that grows is crowded and rough. Energies are electronic, with no zero-point energy unless they say so. The slab is Hf40N40, with its lowest 40 atoms held, in a cell of 1.03 nm² by 22.5 Å, with a dipole correction. Its k-mesh is 2×2 shifted for structures and 3×3 for energies, which are extrapolated from a Gaussian smearing of 0.2 eV. Each energy had a search for lower electronic states. rev-vdW-DF2's also tested for a magnet, and the other methods have spin only where it found one. Wavenumbers are with the slab held still, so by the reduced mass the stretch of a bond to one of its atoms is too low, by up to about half where that atom is much the lighter. Reactants and products are each at their lowest found, and apart, from runs that aren't among those timed here. Atoms count as bonded within 1.22 times the sum of their covalent radii plus 0.1 Å, and hollows of different stacking aren't told apart.", "search": "The learned potential PET-MAD began 18 scans and 40 guesses with the bonds half made, and refined the lowest, which it also tried at 24 other places. Another learned potential climbed from 32 copies of the lowest tops. DFT tried 1 of the lowest paths, and a lower one may exist. Moves between sites and conformers are taken to be faster than the step. One calculator jumped between all these structures, which is the likely cause of any warning on its trajectory's energy.", "known_errors": ["Against 15 barriers of small molecules on Ru, Rh, Ir and NiAl, derived from measurements (three are those of functionals that match molecular beams, one of them RPBE), the mean absolute error was 0.41 eV (46% of the mean size) in rev-vdW-DF2, 0.50 (55%) in r²SCAN+rVV10, 0.35 (39%) in optB88-vdW and 0.16 (18%) in RPBE. On average rev-vdW-DF2 put the 7 from the gas 0.56 eV (77%) too low, the 5 splittings on the surface 0.29 eV (31%) too low and the 3 recombinations 0.28 eV (22%) too high. In rev-vdW-DF2, 29 differences between them of over 0.2 eV (0.87 on average) were 58% off, and 86% had the right sign. So rev-vdW-DF2 missed our pass mark (0.2 eV and 25%, with differences under 50% off and 85% right in sign). RPBE met it. Trends between faces are barely tested. No measured case had a halogen, a precursor or a large ligand, or was on Mo or a silicide.", "A random 162 steps were searched again on PET-MAD alone, about three times as hard and from another seed. In rev-vdW-DF2 its top was over 0.1 eV lower (about 14% of a typical barrier) in 24, and that much higher in 11. Only 10 of the lower ones were converged saddles that lead to the products, and those were at most 0.5 eV lower.", "As a test of the program alone, VASP made r²SCAN+rVV10 single points on the same structures for 1099 steps of smaller fragments without spin. Its barriers differed from our DFT code's by a mean 0.004 eV (0.6% of their mean size), and by at most 0.03."], "outcome": "The top is a saddle that was converged on DFT's forces, with a negative curvature along its mode. DFT relaxations from its two sides gave the structures before and after it. Those could stop at 0.05 eV/Å, so either may be a shelf and no true minimum.", "top_above_the_reactants_eV": {"rev-vdW-DF2": 2.65, "r²SCAN+rVV10": 2.67, "optB88-vdW": 2.76, "RPBE": 2.94, "range": "0.29 eV, 11% of their mean size (0.11 eV without RPBE)"}, "reaction_energy_eV": {"rev-vdW-DF2": 1.62, "r²SCAN+rVV10": 1.55, "optB88-vdW": 1.77, "RPBE": 1.93, "range": "0.38 eV, 22% of their mean size (0.22 eV without RPBE)", "signs": "agree"}, "rates": {"about": "By transition-state theory, at kT/h over the highest in free energy of the top and the two sides, with no tunnelling, diffusion or count of equivalent paths. Where two fragments meet, a constant is per site, and is to be multiplied by both coverages. The adsorbate's atoms vibrate harmonically on a rigid slab, with imaginary modes and those under 50 cm⁻¹ raised to that, which understates the entropy of what is loosely bound.", "°C": [200, 300, 400], "forward": {"rev-vdW-DF2_zero_point_change_to_the_top_eV": -0.06, "rev-vdW-DF2_prefactor_over_the_top_at_300_°C_per_s": "2.7e+12", "log10_rate_constant_per_s": {"rev-vdW-DF2": [-15.2, -10.3, -6.9], "r²SCAN+rVV10": [-15.4, -10.6, -7.1], "optB88-vdW": [-16.4, -11.4, -7.8], "RPBE": [-18.3, -12.9, -9.1], "range": [3.1, 2.6, 2.2], "range_without_RPBE": [1.2, 1.1, 0.9]}}, "backward": {"rev-vdW-DF2_zero_point_change_to_the_top_eV": -0.03, "rev-vdW-DF2_prefactor_over_the_top_at_300_°C_per_s": "5.7e+12", "log10_rate_constant_per_s": {"rev-vdW-DF2": [2.1, 4.0, 5.3], "r²SCAN+rVV10": [1.1, 3.2, 4.6], "optB88-vdW": [2.5, 4.3, 5.6], "RPBE": [2.3, 4.2, 5.5], "range": [1.4, 1.1, 1.0], "range_without_RPBE": [1.4, 1.1, 1.0]}}}, "in_rev-vdW-DF2": {"apart": {"CHC*": "C to 2 Hf; C to 1 Hf", "CH*": "C to 2 Hf and 1 N", "C*": "C to 4 Hf and 1 N"}, "along_the_path": {"before": {"eV_against_the_top_on_the_structures_mesh": -2.29, "parting_C1–C2_Å": 1.41, "bonded": "C to 4 Hf and 1 N; C to 2 Hf"}, "top": {"eV_against_the_top_on_the_structures_mesh": 0.0, "parting_C1–C2_Å": 2.46, "bonded": "C to 4 Hf and 1 N; C to 2 Hf"}, "after": {"eV_against_the_top_on_the_structures_mesh": -1.09, "parting_C1–C2_Å": 3.71, "bonded": "C to 4 Hf and 1 N; C to 2 Hf and 1 N"}}, "at_the_top": {"bonds_to_the_slab_Å": {"C1–N(s)": [1.41], "C1–Hf(s)": [2.33, 2.34, 2.71, 2.72], "C2–Hf(s)": [2.19, 2.19]}, "own_bonds_Å": {"C2–H3": 1.11}, "bader_charge_e": -1.28, "bader_charges_e": {"C1": -0.51, "C2": -0.78, "H3": 0.01}, "work_function_eV": {"clean": 2.87, "with_it": 3.25}, "d_band_centre_of_the_bonded_atoms_when_clean_eV": 1.44, "largest_move_of_a_slab_atom_Å": 0.29, "wavenumbers_cm-1": "348i 326 354 436 528 545 745 794 2955", "structure_Å": "C1 0.00 0.00 1.08; C2 -0.76 2.30 1.45; H3 -0.95 2.86 2.38; Hf(s) 1.92 -0.71 -0.05; Hf(s) -1.12 -1.70 -0.05; Hf(s) 0.92 2.33 0.05; Hf(s) -2.14 1.33 0.05; N(s) -0.11 0.33 -0.29"}}, "run_times": ["a search for a fragment's poses with the learned potential PET-MAD (83 atoms): 148 s on 16 vCPUs (AMD EPYC).", "a search for a step's saddles with the learned potential PET-MAD (83 atoms): 646 s on 16 vCPUs (AMD EPYC).", "rev-vdW-DF2 search for a saddle and its ends in our DFT code, with the learned potential PET-MAD choosing the steps (83 atoms): 896 s on 16 vCPUs (Intel Xeon).", "rev-vdW-DF2 relaxation of a slab in our DFT code (80 atoms): 41 s on 16 vCPUs (AMD EPYC).", "rev-vdW-DF2 single point on a slab in our DFT code, with a search for lower electronic states, 3 runs (80 to 83 atoms): 29 to 1,101 s each on 16 vCPUs (AMD EPYC, Intel Xeon).", "r²SCAN+rVV10 single point on a slab in our DFT code, with a search for lower electronic states, 2 runs (80 to 83 atoms): 234 to 399 s each on 16 vCPUs (Intel Xeon).", "optB88-vdW single point on a slab in our DFT code, with a search for lower electronic states, 2 runs (80 to 83 atoms): 164 to 235 s each on 16 vCPUs (Intel Xeon).", "RPBE single point on a slab in our DFT code, with a search for lower electronic states, 2 runs (80 to 83 atoms): 51 to 62 s each on 16 vCPUs (AMD EPYC).", "searches for saddles and their ends with a learned potential, and not DFT (83 atoms): 29 s on one shared H100.", "rev-vdW-DF2 force constants of an adsorbate by finite differences in our DFT code (83 atoms): 754 s on 16 vCPUs (Intel Xeon)."]}